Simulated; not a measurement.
{"formula": "CaZn2F6", "space_group": "P-31m", "property": "surface energy and band edges", "of": {"face": "(1 0 -1 0)", "termination": "2 F, with Zn at 0.08 Å beneath it as cut"}, "method": {"name": "r²SCAN on a slab, with HSE06 for the band edges that are marked so", "program": "dft", "known_error": "In our tests on ten faces, ionisation energies were on average 0.4 eV off in HSE06 and 0.8 in r²SCAN, and up to 1.1 and 1.7 too low (MgO), and seven faces' affinities 0.3 and 0.4 eV off on average, and up to 0.9 and 1.2; the surface energy is untested."}, "notes": ["The band edges are the crystal's own, and leave out the face's states in the gap.", "The cut breaks 15.6 Zn–F (2.03 Å) bonds per nm², for the two new faces together.", "The slab is bare and stoichiometric. A learned potential (PET-OMat) chose its cut and starting positions, from which r²SCAN relaxed it, with its middle held. A reconstruction may have been missed.", "The remaining notes are on the crystal's structure and ground state.", "The gap of a halide in r²SCAN is typically 25 to 35% too narrow, by our tests."], "structure": {"cell": {"a": 5.25, "c": 4.883}, "sites": [["Ca", "1a", 0, 0, 0], ["Zn", "2d", "1/3", "2/3", 0.5], ["F", "6k", 0.3516, 0, 0.2746]], "relaxed_in": "r²SCAN", "starting_structure": "a calculated one from the Alexandria database", "slab": {"atoms": 45, "thickness_A": 22.7, "surface_cell": {"a": 4.88, "b": 5.25, "gamma": 90.0}}}, "values": {"surface_energy_J_per_m2": 0.74, "ionisation_energy_eV": 8.04, "electron_affinity_eV": 2.56, "ionisation_energy_hse06_eV": 9.33, "electron_affinity_hse06_eV": 2.07, "gap_at_face_eV": 5.32, "empty_surface_states_below_conduction_bottom_eV": 0.16, "tensile_surface_stress_averaged_over_directions_N_per_m": 0.6, "outer_atoms_move_out_from_slab_middle_A": {"F": 0.04}}, "ground_state": {"method": "r²SCAN", "program": "dft", "energy_above_hull_meV_per_atom": 17, "magnetic_order": "none"}, "notes_on_the_results": {"notes": ["Another cut of this face gives 0.8 J/m²."]}, "run_times": {"this_property": ["The learned potential PET-OMat, first guess at the structure, which DFT may not use (9 atoms): 6 s on 4 vCPUs (AMD EPYC).", "The learned potential PET-OMat, screening and relaxations of candidate slabs, 3 runs (at most 128 atoms): from 81 s (1 face) to 10 min (12 faces) on 16 vCPUs (AMD EPYC), summing to 13 min.", "r²SCAN relaxation in a fixed cell, 2 runs (36 atoms, cell with vacuum): 57 s (12 k-points, 6 steps) and 74 s (8 k-points, 5 steps) on 4 vCPUs (Intel Xeon).", "r²SCAN relaxation in a fixed cell, 6 runs (cell with vacuum): from 11 s (27 atoms, 16 k-points, 4 steps) to 29 s (90 atoms, 8 k-points, 4 steps) on 16 vCPUs (AMD EPYC), summing to 2.2 min.", "r²SCAN single point, 10 runs: from 9 s (9 atoms, 96 k-points) to 37 s (36 atoms, 15 k-points, cell with vacuum) on 4 vCPUs, summing to 3.2 min.", "r²SCAN single point, 6 runs (cell with vacuum): from 10 s (54 atoms, 6 k-points) to 28 s (90 atoms, 12 k-points) on 16 vCPUs (AMD EPYC), summing to 1.7 min.", "r²SCAN single point with band energies, 4 runs (cell with vacuum): from 40 s (54 atoms, 15 k-points, bands at 18 k-points) to 78 s (90 atoms, 12 k-points, bands at 22 k-points) on 16 vCPUs, summing to 3.7 min.", "r²SCAN single point with band energies, 2 runs (9 atoms, bands at 1 k-point): 5 s (4×4×4 k-mesh) and 5 s (80 k-points) on 4 vCPUs (AMD EPYC).", "HSE06 single point with band energies (9 atoms, 4×4×4 k-mesh, bands at 1 k-point): 12 s on 16 vCPUs (AMD EPYC).", "HSE06 single point, 4 runs (cell with vacuum): from 13 s (27 atoms, 9 k-points) to 66 s (54 atoms, 6 k-points) on 16 vCPUs, summing to 2.7 min.", "Together these used 6.6 vCPU-hours.", "These runs were for 4 cuts of its faces together."]}}